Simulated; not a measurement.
{"formula": "Sr2CaV2O8", "space_group": "R-3m", "property": "Bader charges", "method": {"name": "r²SCAN, with Bader's analysis of the density", "program": "our DFT code", "known_error": "In our tests on over 100 crystals, our DFT code's and VASP's mean charges of an element differed by 0.01 e in the median, and by about 0.3 e at most, in perchlorates, where our DFT code's match a calculation with all the electrons."}, "notes": ["Sites are numbered by element in the order of the structure's list, and are given only where an element's atoms differ by 0.05 e or more.", "A Bader charge is not an oxidation state: in a salt it's usually smaller, and in an alloy it also counts how the atoms share the space.", "Our own script averages the atoms' charges, and gives any maximum of the density on a bond between two like atoms of a non-metal or metalloid to those atoms.", "The remaining notes are on the crystal's structure and ground state.", "In our tests on thirteen oxides of pentavalent V, the gap in r²SCAN was from 13% narrower than the measured one to 30% wider, and more often wider."], "structure": {"cell": {"a": 5.592, "c": 19.776}, "sites": [["Sr", "6c", 0, 0, 0.1997], ["Ca", "3a", 0, 0, 0], ["V", "6c", 0, 0, 0.4033], ["O", "6c", 0, 0, 0.3187], ["O", "18h", 0.1657, 0.8343, 0.0982]], "relaxed_in": "r²SCAN", "starting_structure": "a calculated one from the Open Quantum Materials Database"}, "values": {"mean_charges_e": {"Sr": 1.65, "Ca": 1.69, "V": 2.24, "O": -1.18}, "charges_of_unlike_sites_e": {"O1": -1.13, "O2": -1.2}, "mean_basin_volumes_Å3": {"Sr": 16.0, "Ca": 13.1, "V": 7.2, "O": 14.9}}, "ground_state": {"method": "r²SCAN", "program": "our DFT code", "energy_above_hull_meV_per_atom": 18, "magnetic_order": "none"}, "run_times": {"this_property": ["Our DFT code, r²SCAN single point with Bader charges (13 atoms, 245 k-points): 13 s on 4 vCPUs (AMD EPYC)."]}}